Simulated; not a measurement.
{"formula": "LaTaSi", "space_group": "P4/nmm", "property": "magnetic moments under pressure", "method": {"name": "r²SCAN, from cells of slightly less and more volume with the shape and atoms relaxed, at 0 K", "program": "dft", "known_error": "In our tests of r²SCAN on three strongly magnetic metals, the net moment's fall with pressure was within 12% of the measured one in two of them, but three times too small in YFe₂, and in 29 crystals whose d ln m/d ln V was 1 or more, another meta-GGA found no magnetic order in half, and typically differed by a factor of two in the rest."}, "notes": ["The values leave out spin–orbit coupling.", "The remaining notes are on the crystal's structure and ground state.", "r²SCAN can give a metal moments that are too large, or that the real one lacks, and can choose the wrong order."], "caution": "The crystal's structure or ground state is in some doubt; see the notes after the results.", "structure": {"origin_choice": 2, "cell": {"a": 4.06, "c": 8.467}, "sites": [["La", "2c", 0.25, 0.25, 0.3489], ["Ta", "2a", 0.75, 0.25, 0], ["Si", "2c", 0.25, 0.25, 0.7912]], "relaxed_in": "r²SCAN", "starting_structure": "a calculated one from the Alexandria database"}, "values": {"log_moment_slope_with_log_volume": 1.07, "hydrostatic_bulk_modulus_GPa": 69.5}, "ground_state": {"method": "r²SCAN", "program": "dft", "energy_above_hull_meV_per_atom": 40, "magnetic_order": "antiferromagnetic"}, "notes_on_the_results": {"notes": ["With 2% less and more volume (steps of 0.02 in ln V), and the shape and atoms relaxed, in the same magnetic order, the pressure changes by +1.48 and −1.30 GPa, which is a bulk modulus of 69.5 GPa. Each 1% of volume changes a by 0.21% and c by 0.58%.", "The integral of the spin density's size, which is 0.19 μB per atom, changes by −2.44% when squeezed and by +1.84% when stretched, so d ln m/d ln V is 1.07.", "The remaining notes are on the crystal's structure and ground state.", "In its magnetic order, a distortion strains the crystal by up to 0.5% and shifts atoms by up to 0.01 Å, which is averaged out in the structure that is given."]}, "run_times": {"this_property": ["r²SCAN relaxation in a fixed cell, 9 runs (12 atoms, 288 k-points, spin-polarised): from 28 s (1 step) to 51 s (4 steps) on 16 vCPUs (AMD EPYC), summing to 5.9 min."]}}